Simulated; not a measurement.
{"formula": "Zn2Ge2AsP3", "space_group": "C2", "property": "point defect", "of": {"defect": "Al on Ge's site"}, "method": {"name": "r²SCAN supercell at one k-point, searched from several starting structures in PBEsol, corrected for its size, and set against HSE06's band edges", "program": "VASP 6.6.1, with our DFT code for the band edges and the permittivity, and pydefect 0.10.1 for the correction", "known_error": "Twenty-four acceptors' levels were 0.26 eV from measured ones on average, and mostly too deep; formation energies were 0.5 eV off for Schottky and Frenkel pairs, nearly all in halides, and a like calculation of neutral oxygen vacancies was 0.8 eV off."}, "notes": ["Charges from +1 to −1 were calculated, in a supercell of 48 atoms whose images lie 10.2 Å apart. There, at one mean-value k-point, away from Γ, VASP relaxed eight defect structures with PBEsol, and then, with r²SCAN, the best at each charge that the defect held. A relaxation stops, often at its first step in the second functional, once it is predicted to gain under 4 meV more in the first or 8 meV in the second, and that gain is counted. One that runs out of steps may have up to 50 meV left. The size correction (after Kumagai and Oba) uses a static permittivity of 12.6 to 13.0 by axis.", "Only the nearest neighbours are listed, so longer bonds may be left out.", "The remaining notes are on the crystal's structure and ground state.", "The gap in r²SCAN is typically 20 to 30% too narrow, by our tests."], "structure": {"cell": {"a": 12.142, "b": 5.493, "c": 5.511, "beta": 116.76}, "sites": [["Zn", "4c", 0.1291, 0, 0.8699], ["Ge", "4c", 0.1263, 0.5134, 0.381], ["As", "2a", 0, 0.2564, 0], ["P", "2b", 0, 0.7553, 0.5], ["P", "4c", 0.2501, 0.2594, 0.7441]], "relaxed_in": "r²SCAN", "starting_structure": "a calculated one from the Open Quantum Materials Database"}, "values": {"host_band_gap_eV": 1.8, "stable_charges": [0, -1], "transition_levels": [{"charges": "0/-1", "above_valence_band_eV": 0.02, "below_conduction_band_eV": 1.77, "kind": "shallow acceptor"}], "formation_energy_with_fermi_level_at_valence_band_top_eV": {"0": 0.69, "-1": 0.72}, "formation_energy_with_fermi_level_in_mid_gap_eV": -0.18, "growth_for_these_energies": {"favours_the_defect": "most", "chemical_potentials_from_elements_at_0_K_eV": {"Al": -1.09, "Ge": -0.17}, "in_equilibrium_with": ["solid ZnGeP₂ from the Materials Project", "solid AlP from the Materials Project", "solid ZnP₂ from the Materials Project", "solid Zn₃P₂ from the Materials Project"]}}, "ground_state": {"method": "r²SCAN", "program": "our DFT code", "energy_above_hull_meV_per_atom": 4, "magnetic_order": "none"}, "notes_on_the_results": {"notes": ["Aligned by the mean electrostatic potential, HSE06's valence-band top lies 0.26 eV below r²SCAN's, and its conduction-band bottom 0.18 eV above r²SCAN's, whose gap is 1.36 eV with the supercell's settings. Unless it is said below, a deep level stays put while those edges move, so its depth changes by that edge's shift.", "The level (0/−1) is shallow: no deeper state of its hole was found by a search that began in PBEsol, and a hydrogen-like model with a calculated band mass of 0.28 free-electron masses binds it by roughly 0.023 eV.", "At a charge of −1, it has 3 P at 2.34 Å and 1 As at 2.42 Å, where Ge had 3 P at 2.34 Å and 1 As at 2.42 Å.", "These energies put the crystal 4 meV per atom above its competing phases of other formulas, which is within the functional's error, so it is taken as level with them, which narrows the chemical potentials' range or fixes them.", "With the Fermi level less than 1.08 eV below the conduction-band bottom its energy is below zero, so it would form until it had pushed the Fermi level back."]}, "run_times": {"this_property": ["Our DFT code, r²SCAN single point (8 atoms, 60 k-points): 5 s on 4 vCPUs (AMD EPYC 9R45).", "Our DFT code, HSE06 single point with band energies (8 atoms, 5×5×5 k-mesh, bands at 4 k-points): 97 s on 16 vCPUs (AMD EPYC).", "Our DFT code, r²SCAN single point with band energies (8 atoms, 128 k-points, bands at 4 k-points): 7 s on 4 vCPUs (AMD EPYC 9R45).", "Our DFT code, r²SCAN DFPT Γ-point phonons, permittivity and Born charges with their ground state (8 atoms, 96 k-points, 384-point k-mesh for the density and further k-points of its own for the field's response): 97 s on 16 vCPUs (AMD EPYC).", "pydefect, finite-size charge corrections, 7 runs: 2 to 3 s each on 4 vCPUs (AMD EPYC), summing to 15 s.", "Its runs, timed or not, include those on the perfect crystal, and any on an element, but not those behind its hull of competing phases."]}}